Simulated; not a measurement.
{"formula": "Cd(CH4N2S)2(SCN)2·2H2O", "space_group": "P-1", "property": "band gap", "method": {"name": "HSE06, without phonons or spin–orbit coupling, but for the values that name the coupling", "program": "dft"}, "notes": ["HSE06's band edges were sought on its k-mesh, at points where the ground state's bands lie at or near their edges, and where its own levels pointed to a narrower gap. So a place that symmetry doesn't fix is usually taken from those bands, and is only rough.", "Coordinates of k are in the reciprocal axes of the conventional cell."], "structure": {"cell": {"a": 5.76, "b": 7.15, "c": 8.66, "alpha": 75.14, "beta": 77.95, "gamma": 89.74}, "sites": [["Cd", "1a", 0, 0, 0], ["C", "2i", 0.0767, 0.2039, 0.5646], ["C", "2i", 0.4949, 0.2272, 0.0258], ["O", "2i", 0.3088, 0.5721, 0.6831], ["N", "2i", 0.1527, 0.8458, 0.4002], ["N", "2i", 0.1701, 0.3281, 0.4224], ["N", "2i", 0.3062, 0.1471, 0.0765], ["H", "2i", 0.0651, 0.3797, 0.3423], ["H", "2i", 0.2255, 0.9452, 0.2947], ["H", "2i", 0.2567, 0.7861, 0.4793], ["H", "2i", 0.2858, 0.593, 0.7922], ["H", "2i", 0.3061, 0.4312, 0.6999], ["H", "2i", 0.3475, 0.3639, 0.39], ["S", "2i", 0.2424, 0.6621, 0.0414], ["S", "2i", 0.2591, 0.1133, 0.6981]], "relaxed_in": "r²SCAN+rVV10", "starting_structure": "a measured one from the Crystallography Open Database"}, "values": {"band_gap_eV": 4.73, "gap_type": "indirect", "valence_top_at": "zone-boundary point k = (0, 0.5, 0.5)", "conduction_bottom_at": "near k = (0.3, 0.21, 0.56)", "least_direct_gap_eV": 4.83, "least_direct_gap_at": "near k = (0.18, 0.2, 0.49)", "band_gap_with_spin_orbit_eV": 4.73}, "ground_state": {"method": "r²SCAN+rVV10", "program": "dft", "energy_above_hull_meV_per_atom": 88, "band_gap_eV": 3.94, "magnetic_order": "none"}, "notes_on_the_results": {"notes": ["Spin–orbit coupling doesn't change the gap in r²SCAN on this structure, and so is taken not to change HSE06's.", "The remaining notes are on the crystal's structure and ground state.", "Its volume ends 5% smaller than in the measured structure from which it began. The calculation leaves out thermal and zero-point expansion."], "on_the_method": {"known_error": "In our tests on crystals other than halides to which it gave 4 to 6 eV, HSE06 missed 14 measured band gaps by 0.4 eV on average, nearly always too narrow, and 28 edges of absorption by as much, either way."}}, "run_times": {"this_property": ["HSE06 single point with band energies (29 atoms, 18 k-points, bands at 9 k-points): 32 s on 16 vCPUs (AMD EPYC).", "r²SCAN single point, 2 runs (29 atoms): 7 s (36 k-points) and 13 s (128 k-points) on 16 vCPUs (AMD EPYC).", "r²SCAN single point with band energies, 4 runs (29 atoms, 36 k-points): from 8 s (bands at 45 k-points) to 11 s (bands at 71 k-points) on 16 vCPUs (AMD EPYC), summing to 38 s.", "r²SCAN+SOC single point with band energies (29 atoms, 36 k-points, with a search for the band edges over many further k-points): 21 s on 16 vCPUs (AMD EPYC).", "Together these used 30 vCPU-minutes.", "Of these, the runs added for a study of the band edges with spin–orbit coupling (methods run: r²SCAN, r²SCAN+SOC) used 21 vCPU-minutes.", "A calculation may also rest on runs that weren't added for it."]}}